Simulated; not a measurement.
{"formula": "Ti3Fe20B6", "space_group": "Fm-3m", "property": "plasma frequency and Fermi velocity", "method": {"name": "r²SCAN", "program": "The DFT code and BoltzTraP2 26.3.1", "known_error": "In our tests on 28 metals, its plasma frequencies missed the measured ones by 13% in the median and were mostly too high, most of all in the magnets Fe and FeSn, at 1.7 and 2.6 times the measured."}, "notes": ["BoltzTraP2 interpolated the bands from 3107 irreducible k-points. The sums over the Fermi surface are at 300 K, without spin–orbit coupling. The plasma frequency is Drude's, unscreened. All electrons are taken to have one mean free path λ, which isn't calculated. Correlations that make electrons heavier are left out.", "These are the figures of the magnetic order that is given, and can change much with that order.", "The remaining notes are on the crystal's structure and ground state.", "r²SCAN puts the magnetic metals Cr, Fe and Co too low in energy beside many of their compounds, so one that has been made can seem unstable, most of all where that element is among its competing phases.", "r²SCAN can give a metal moments that are too large, or that the real one lacks, and can choose the wrong order."], "structure": {"cell": {"a": 10.73}, "sites": [["Ti", "4a", 0, 0, 0], ["Ti", "8c", 0.25, 0.25, 0.25], ["Fe", "32f", 0.3845, 0.3845, 0.3845], ["Fe", "48h", 0, 0.1738, 0.1738], ["B", "24e", 0.2704, 0, 0]], "relaxed_in": "r²SCAN", "starting_structure": "a guess, made by putting other elements into a known structure and scaling its cell"}, "values": {"plasma_frequency_eV": 2.52, "rms_fermi_velocity_1e5_m_per_s": 1.95, "resistivity_times_mean_free_path_1e-16_ohm_m2": 21.3, "spin_polarisation_of_current_percent": 78}, "ground_state": {"method": "r²SCAN", "program": "dft", "energy_above_hull_meV_per_atom": 112, "magnetic_order": "ferrimagnetic"}, "notes_on_the_results": {"notes": ["The mean plasma frequency is 2.38 eV for the majority spin and 0.83 eV for the minority spin, which add in squares. In these sums the two spins have 0.19 and 0.49 states per eV and atom, with root-mean-square velocities of 3.49 and 0.76 × 10⁵ m/s. With one relaxation time, the current's spin polarisation is 78%, in favour of the majority spin."]}, "run_times": {"this_property": ["r²SCAN single point with band energies, 42 runs (29 atoms, 7×7×7 k-mesh, spin-polarised): from 49 s (bands at 16 k-points) to 4.3 min (bands at 183 k-points) on 16 vCPUs, summing to 93 min.", "BoltzTraP2, band interpolation and Boltzmann transport, 7 runs (29 atoms, 21 bands): from 5 s (72 irreducible k-points) to 2.7 min (3,107 irreducible k-points) on 4 vCPUs, summing to 4.2 min.", "Together these used 25 vCPU-hours."]}}